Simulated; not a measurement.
{"formula": "SrCaGe", "space_group": "Pnma", "property": "infrared spectrum", "method": {"name": "r²SCAN, from the harmonic vibrations at Γ and the Born charges", "program": "dft", "known_error": "In our tests of r²SCAN on 200 measured infrared and Raman lines of 41 crystals, half of the frequencies were within 1.6% and nine in ten within 7%, soft ones worst, but no intensity was compared with a measurement."}, "notes": ["By symmetry, the optical modes are 6Ag + 3B1g + 6B2g + 3B3g, seen in Raman spectra alone; 5B1u + 2B2u + 5B3u, seen in infrared spectra alone; and 3Au, seen in neither.", "Only a few kinds of bond are examined in naming a mode's motion, so it may also stretch others.", "The lines are at their harmonic, transverse frequencies. Stability away from Γ wasn't calculated. Intensities are areas, averaged over directions and for a mole of the formula as it's written. A relative one has the largest as 100, and is null where symmetry forbids the line. Brackets give the direction of the field that is absorbed. Only the main shares of the kinetic energy are given."], "structure": {"cell": {"a": 8.123, "b": 4.95, "c": 9.11}, "sites": [["Sr", "4c", 0.0216, 0.25, 0.1789], ["Ca", "4c", 0.1474, 0.25, 0.5748], ["Ge", "4c", 0.2681, 0.25, 0.8953]], "relaxed_in": "r²SCAN", "starting_structure": "a measured one from the Crystallography Open Database"}, "values": {"infrared_active_lines": 12, "strongest_line_cm-1": 98, "its_intensity_km_per_mol": 194, "total_intensity_km_per_mol": 945, "highest_polar_longitudinal_frequency_cm-1": 209, "lines": [{"frequency_cm-1": 71, "symmetry": "B3u (∥ a)", "relative_intensity": 8, "raman_active": false, "kinetic_energy": "Sr 87%"}, {"frequency_cm-1": 73, "symmetry": "Au", "relative_intensity": null, "raman_active": false, "kinetic_energy": "Sr 78%, Ge 19%"}, {"frequency_cm-1": 75, "symmetry": "Ag", "relative_intensity": null, "raman_active": true, "kinetic_energy": "Sr 78%, Ge 19%"}, {"frequency_cm-1": 78, "symmetry": "B1g", "relative_intensity": null, "raman_active": true, "kinetic_energy": "Sr 80%"}, {"frequency_cm-1": 80, "symmetry": "B1u (∥ c)", "relative_intensity": 12, "raman_active": false, "kinetic_energy": "Sr 43%, Ge 29%, Ca 28%"}, {"frequency_cm-1": 89, "symmetry": "Au", "relative_intensity": null, "raman_active": false, "kinetic_energy": "Ge 62%, Sr 22%, Ca 16%"}, {"frequency_cm-1": 89, "symmetry": "B2g", "relative_intensity": null, "raman_active": true, "kinetic_energy": "Sr 86%"}, {"frequency_cm-1": 90, "symmetry": "B3g", "relative_intensity": null, "raman_active": true, "kinetic_energy": "Sr 91%"}, {"frequency_cm-1": 91, "symmetry": "Ag", "relative_intensity": null, "raman_active": true, "kinetic_energy": "Sr 75%"}, {"frequency_cm-1": 98, "symmetry": "B2u (∥ b)", "relative_intensity": 100, "raman_active": false, "kinetic_energy": "Sr 52%, Ge 45%"}, {"frequency_cm-1": 100, "symmetry": "B3g", "relative_intensity": null, "raman_active": true, "kinetic_energy": "Ge 82%"}, {"frequency_cm-1": 100, "symmetry": "Ag", "relative_intensity": null, "raman_active": true, "kinetic_energy": "Ge 53%, Sr 25%, Ca 22%"}, {"frequency_cm-1": 106, "symmetry": "B3u (∥ a)", "relative_intensity": 78, "raman_active": false, "kinetic_energy": "Sr 51%, Ge 42%"}, {"frequency_cm-1": 110, "symmetry": "B1u (∥ c)", "relative_intensity": 45, "raman_active": false, "kinetic_energy": "Ge 67%, Sr 29%"}, {"frequency_cm-1": 110, "symmetry": "B1g", "relative_intensity": null, "raman_active": true, "kinetic_energy": "Ge 83%"}, {"frequency_cm-1": 112, "symmetry": "B2g", "relative_intensity": null, "raman_active": true, "kinetic_energy": "Sr 84%, Ge 15%"}, {"frequency_cm-1": 118, "symmetry": "Ag", "relative_intensity": null, "raman_active": true, "kinetic_energy": "Ge 91%"}, {"frequency_cm-1": 127, "symmetry": "B1u (∥ c)", "relative_intensity": 38, "raman_active": false, "kinetic_energy": "Sr 52%, Ge 45%"}, {"frequency_cm-1": 128, "symmetry": "B2g", "relative_intensity": null, "raman_active": true, "kinetic_energy": "Ge 97%"}, {"frequency_cm-1": 139, "symmetry": "B3u (∥ a)", "relative_intensity": 10, "raman_active": false, "kinetic_energy": "Ge 83%"}, {"frequency_cm-1": 147, "symmetry": "B2g", "relative_intensity": null, "raman_active": true, "kinetic_energy": "Ge 81%, Sr 15%"}, {"frequency_cm-1": 160, "symmetry": "B3u (∥ a)", "relative_intensity": 56, "raman_active": false, "kinetic_energy": "Ca 76%, Ge 21%", "motion": "stretches Ca–Ge"}, {"frequency_cm-1": 164, "symmetry": "B2g", "relative_intensity": null, "raman_active": true, "kinetic_energy": "Ca 96%", "motion": "stretches Ca–Ge"}, {"frequency_cm-1": 173, "symmetry": "B1u (∥ c)", "relative_intensity": 18, "raman_active": false, "kinetic_energy": "Ca 67%, Sr 25%", "motion": "stretches Ca–Ge"}, {"frequency_cm-1": 177, "symmetry": "Ag", "relative_intensity": null, "raman_active": true, "kinetic_energy": "Ca 76%, Sr 16%", "motion": "stretches Ca–Ge"}, {"frequency_cm-1": 184, "symmetry": "Au", "relative_intensity": null, "raman_active": false, "kinetic_energy": "Ca 81%, Ge 18%", "motion": "stretches Ca–Ge"}, {"frequency_cm-1": 186, "symmetry": "B2u (∥ b)", "relative_intensity": 66, "raman_active": false, "kinetic_energy": "Ca 77%, Ge 19%", "motion": "stretches Ca–Ge"}, {"frequency_cm-1": 188, "symmetry": "Ag", "relative_intensity": null, "raman_active": true, "kinetic_energy": "Ca 84%", "motion": "stretches Ca–Ge"}, {"frequency_cm-1": 192, "symmetry": "B1u (∥ c)", "relative_intensity": 47, "raman_active": false, "kinetic_energy": "Ca 78%, Ge 15%", "motion": "stretches Ca–Ge"}, {"frequency_cm-1": 193, "symmetry": "B3u (∥ a)", "relative_intensity": 8, "raman_active": false, "kinetic_energy": "Ca 80%", "motion": "stretches Ca–Ge"}, {"frequency_cm-1": 195, "symmetry": "B3g", "relative_intensity": null, "raman_active": true, "kinetic_energy": "Ca 89%", "motion": "stretches Ca–Ge"}, {"frequency_cm-1": 200, "symmetry": "B2g", "relative_intensity": null, "raman_active": true, "kinetic_energy": "Ca 82%", "motion": "stretches Ca–Ge"}, {"frequency_cm-1": 203, "symmetry": "B1g", "relative_intensity": null, "raman_active": true, "kinetic_energy": "Ca 88%", "motion": "stretches Ca–Ge"}]}, "ground_state": {"method": "r²SCAN", "program": "dft", "energy_above_hull_meV_per_atom": 0, "magnetic_order": "none"}, "notes_on_the_results": {"notes": ["The Born charges, as means over directions and each element's atoms, are 2.20 for Sr, 1.62 for Ca and −3.82 for Ge.", "The remaining notes are on the crystal's structure and ground state.", "At its size, the gap in r²SCAN is typically 20 to 40% too narrow, by our tests, and can be under half the real one."]}, "run_times": {"this_property": ["r²SCAN DFPT Γ-point phonons, permittivity and Born charges with their ground state (12 atoms, 108 k-points, 500-point k-mesh for the density and further k-points of its own for the field's response): 3.7 min on 16 vCPUs (AMD EPYC)."]}}